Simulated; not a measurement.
{"formula": "C20H13NO2", "space_group": "P2_1", "property": "relaxed structure and formation energy", "method": {"name": "r²SCAN+rVV10", "program": "dft", "known_error": "On molecular and organic crystals with hydrogen in our tests, none with a Hubbard U, it put 14 formation energies 0.1 eV per atom below their measured enthalpies, and made volumes 5% too small, on average. Its competing phases and elements may have used any of our builds. Put on one zero, their energies agreed within 0.13 meV per atom in nine of ten, but about one magnetic run in fifty ended in another state."}, "notes": ["The hull is built from a list of measured and predicted phases of these elements, in the same method. Most of those were relaxed by a learned potential and then loosely by DFT, which in a few left the potential's cell as it was.", "The formation energy leaves out zero-point energy, which matters with so much hydrogen.", "The cohesive energy is relative to free atoms, and not to free molecules.", "An organic compound can lie far above the hull and still keep, since its bonds change only over high barriers.", "The groups are judged by their atoms' distances, and leave out bonds to metals.", "A label such as C1 counts that element's sites, in the structure's order.", "The formation energy is relative to graphite, H₂ molecules, O₂ molecules and N₂ molecules.", "Our list of phases has no other structure of this formula, so none was compared.", "In a crystal of molecules, the gap in r²SCAN+rVV10 was typically 35 to 45% narrower than by G₀W₀ in our tests."], "values": {"formation_energy_eV_per_atom": -0.055, "energy_above_hull_meV_per_atom": 219, "cohesive_energy_eV_per_atom": 5.47, "band_gap_eV": 2.17, "gap_is_direct": false, "least_direct_gap_eV": 2.29, "density_g_per_cm3": 1.38, "volume_Å3_per_atom": 9.99, "magnetic_order": "none", "covalent_groups_of_non_metals_per_formula_unit": {"C20H13NO2": 1}, "dimensions_of_bonding": 0, "is_polar": true, "nearest_neighbours_Å": {"C–H": 1.08, "C–N": 1.16, "C–O": 1.21, "C–C": 1.37}, "neighbours": {"C1, C4, C5, C7, C8, C12, C14 and C17": "1 H at 1.08 to 1.09 Å and 2 C at 1.38 to 1.40 Å (C–C–C 118 to 122°)", "C2": "2 H at 1.09 and 1.10 Å (106° apart) and 2 C at 1.50 Å (C–C–C 103°)", "C3, C6, C9, C10, C11, C13 and C18": "3 C at 1.37 to 1.50 Å", "C15": "1 O at 1.33 Å and 2 C at 1.37 and 1.43 Å", "C16": "3 H at 1.09 Å and 1 C at 1.50 Å", "C19": "1 N at 1.16 Å and 1 C at 1.41 Å (N–C–C 177°)", "C20": "2 O at 1.21 and 1.39 Å and 1 C at 1.44 Å", "H1, H2, H3, H4, H5, H6, H7, H8, H9, H10, H11, H12 and H13": "1 C at 1.08 to 1.10 Å", "O1": "1 C at 1.21 Å", "O2": "2 C at 1.33 and 1.39 Å (120° apart)", "N": "1 C at 1.16 Å"}, "lowest_mixture_of_other_formulas": [{"formula": "C", "share_of_atoms": 0.514}, {"formula": "CH4", "space_group": "I-43m", "share_of_atoms": 0.208, "formation_energy_eV_per_atom": -0.258, "structure_is_from": "the Materials Project"}, {"formula": "NH3·H2O", "space_group": "Pbca", "share_of_atoms": 0.194, "formation_energy_eV_per_atom": -0.675}, {"formula": "H2O", "space_group": "R-3", "share_of_atoms": 0.083, "formation_energy_eV_per_atom": -1.067, "structure_is_from": "the Materials Project"}], "energy_above_that_mixture_meV_per_atom": 219}, "structure": {"cell": {"a": 7.64, "b": 7.515, "c": 12.86, "beta": 102.94}, "sites": [["C", "2a", 0.0056, 0, 0.2926], ["C", "2a", 0.0291, 0.5142, 0.2978], ["C", "2a", 0.0309, 0.0557, 0.819], ["C", "2a", 0.0303, 0.1651, 0.9934], ["C", "2a", 0.0599, 0.6381, 0.1123], ["C", "2a", 0.0515, 0.9033, 0.4763], ["C", "2a", 0.1182, 0.9737, 0.3918], ["C", "2a", 0.1314, 0.3628, 0.541], ["C", "2a", 0.1351, 0.9314, 0.6766], ["C", "2a", 0.1758, 0.4528, 0.7263], ["C", "2a", 0.1754, 0.8767, 0.58], ["C", "2a", 0.2077, 0.1084, 0.0315], ["C", "2a", 0.2097, 0.0001, 0.8577], ["C", "2a", 0.242, 0.3849, 0.6417], ["C", "2a", 0.2677, 0.9252, 0.7685], ["C", "2a", 0.2959, 0.473, 0.8349], ["C", "2a", 0.2996, 0.0244, 0.9636], ["C", "2a", 0.3453, 0.8015, 0.5873], ["C", "2a", 0.3963, 0.7221, 0.4991], ["C", "2a", 0.4796, 0.7902, 0.6856], ["H", "2a", 0.0377, 0.7338, 0.9528], ["H", "2a", 0.0602, 0.0573, 0.2292], ["H", "2a", 0.072, 0.6336, 0.3452], ["H", "2a", 0.1449, 0.4242, 0.3126], ["H", "2a", 0.1972, 0.6835, 0.1406], ["H", "2a", 0.1872, 0.3089, 0.4773], ["H", "2a", 0.2577, 0.0129, 0.4044], ["H", "2a", 0.2641, 0.3728, 0.8896], ["H", "2a", 0.2734, 0.1336, 0.1141], ["H", "2a", 0.2791, 0.6026, 0.8698], ["H", "2a", 0.3824, 0.3479, 0.6541], ["H", "2a", 0.4365, 0.4575, 0.8315], ["H", "2a", 0.4374, 0.9809, 0.9908], ["O", "2a", 0.3719, 0.225, 0.3015], ["O", "2a", 0.4335, 0.863, 0.7755], ["N", "2a", 0.4389, 0.6509, 0.4286]], "relaxed_in": "r²SCAN+rVV10", "before_relaxation": {"source": "a measured one from the Crystallography Open Database", "space_group": "P2_1", "cell": {"a": 7.731, "b": 7.825, "c": 12.928, "beta": 102.68}, "sites": [["C", "2a", 0.003, 0, 0.2948], ["C", "2a", 0.0243, 0.5196, 0.2981], ["C", "2a", 0.0357, 0.0608, 0.8184], ["C", "2a", 0.036, 0.1662, 0.9908], ["C", "2a", 0.0512, 0.6392, 0.114], ["C", "2a", 0.0554, 0.9074, 0.4768], ["C", "2a", 0.1162, 0.9773, 0.3926], ["C", "2a", 0.1238, 0.3658, 0.5399], ["C", "2a", 0.1395, 0.9378, 0.6766], ["C", "2a", 0.1725, 0.4524, 0.7222], ["C", "2a", 0.1787, 0.8819, 0.5805], ["C", "2a", 0.2078, 0.111, 0.0272], ["C", "2a", 0.2094, 0.0063, 0.8561], ["C", "2a", 0.2341, 0.3879, 0.6389], ["C", "2a", 0.266, 0.9332, 0.7674], ["C", "2a", 0.2923, 0.472, 0.8309], ["C", "2a", 0.2971, 0.0308, 0.9611], ["C", "2a", 0.344, 0.8094, 0.5877], ["C", "2a", 0.3955, 0.7286, 0.4993], ["C", "2a", 0.476, 0.7988, 0.6859], ["H", "2a", 0.0223, 0.722, 0.9632], ["H", "2a", 0.046, 0.0481, 0.2396], ["H", "2a", 0.0577, 0.6223, 0.3398], ["H", "2a", 0.1236, 0.4408, 0.3108], ["H", "2a", 0.1681, 0.6744, 0.1377], ["H", "2a", 0.1695, 0.323, 0.4843], ["H", "2a", 0.2345, 0.0093, 0.4022], ["H", "2a", 0.2533, 0.3968, 0.8799], ["H", "2a", 0.2636, 0.1286, 0.0978], ["H", "2a", 0.2881, 0.588, 0.8544], ["H", "2a", 0.3531, 0.3582, 0.6489], ["H", "2a", 0.4118, 0.4437, 0.8275], ["H", "2a", 0.4132, 0.9936, 0.9855], ["O", "2a", 0.3783, 0.2347, 0.3021], ["O", "2a", 0.4312, 0.8688, 0.775], ["N", "2a", 0.438, 0.6605, 0.4313]]}}, "measured": ["Measured at 298 K: a = 7.731 Å, b = 7.825 Å, c = 12.928 Å and β = 102.68° (Jiang et al., RSC Adv., 2016; COD 7226178). The relaxed volume is 5.7% smaller. In the measured cell, the relaxed fractional coordinates put every atom but H within 0.08 Å of its measured place, and every H within 0.28 Å. A measured place of H is often rough, above all where it was found with X-rays, which hardly see H and put it too near the atom that it is bonded to. One C atom's nearest N in the measured crystal lies at 1.14 Å, and in the relaxed one those two lie 1.16 Å apart. Either the calculation or the measurement may be at fault, since published coordinates are often much less sure than the cell."], "notes_on_the_results": {"notes": ["DFT reaches this structure both by itself and after a learned potential has taken the relaxation's first steps. No distortion of lower symmetry was looked for, except any that an order of spins or orbitals brings, so the crystal may be unstable against one.", "Its volume ends 6% smaller than in the measured structure from which it began. The calculation leaves out thermal and zero-point expansion.", "The strongest bonds, judged by their lengths, form separate C₂₀H₁₃O₂N groups, and the shortest contact between those is H–H at 2.28 Å. Between atoms other than H it is C–O at 3.11 Å.", "No moments survive from a start with parallel spins.", "The band gap is indirect, from a point near k = (0.5, 0.39, −0.03) to the zone-boundary point k = (0, 0, 0.5). The least direct gap lies at the zone-boundary point k = (0, 0, 0.5). Here k is in the reciprocal axes of the conventional cell."]}, "run_times": {"relaxation_and_ground_state": ["The learned potential PET-MAD, first guess at the structure, which DFT may not use (72 atoms): 59 s on 4 vCPUs (AMD EPYC).", "r²SCAN+rVV10 single point, 2 runs (72 atoms, 12 k-points, spin-polarised): 14 to 33 s each on 16 vCPUs.", "r²SCAN+rVV10 relaxation, 4 runs (72 atoms): from 10 s (12 k-points, 2 steps) to 36 s (12 k-points, 14 steps) on 16 vCPUs (AMD EPYC), summing to 1.7 min.", "r²SCAN+rVV10 single point with band energies, 3 runs (72 atoms, 12 k-points): from 19 s (bands at 17 k-points) to 77 s (bands at 67 k-points) on 16 vCPUs, summing to 2.7 min.", "Together these used 86 vCPU-minutes."]}}